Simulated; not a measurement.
{"what": "the O 1s XPS line, atom by atom", "series": ["the O 1s line in this stack, by the atom's bonds and depth, with typical atoms of the commonest and the most unlike bondings", "the O 1s line of O in each bonding at an interface, from that of the amorphous HfO₂ there, by the stack"], "stack": "HfO₂ on In-terminated InP(001)", "model": "The clean cell has 221 atoms and is 11.8 × 11.8 Å in the plane. It repeats 16 Å of InP and 12 Å of amorphous HfO₂, with no vacuum. The cell is a periodic stack of 16 Å of InP(001), at its own r²SCAN lattice in the plane, and 12 Å of amorphous HfO₂, of about 9.7 g/cm³. The channel's two faces have 36 In–O and 2 In–H bonds. Two of the crystal's own bonds beside them have opened. The film has just enough oxygen to close every shell. The learned potentials NEP89 and PET-MAD melted the film and cooled it over about 160 ps, with restraints that kept the faces' chosen bonds, the layers and a small dipole, and kept it from crystallising. It was chosen from several such quenches for a clean gap and a weak field in the channel, in r²SCAN. r²SCAN made and undid 24 defects in it, to let it settle, and relaxed its atoms and its period. A real interface has many local structures, and this is only one model.", "method": "XPS binding energies by ΔSCF in VASP 6.6.1, with plane waves to 420 eV and PAW potentials, in the screened hybrid HSE06, the meta-GGA r²SCAN and the GGA PBEsol, each self-consistent. A binding energy is the total energy with one core electron taken from one atom, less the ground state's, with the atoms held. The valence electrons relax about the hole. The hole is spherical and has no spin, and the other core electrons are frozen, so there are no multiplets, spin–orbit splittings, satellites or widths. The structures were relaxed beforehand in our DFT code's HSE06. The runs have the one k-point (¼, ¼, ¼). The electron leaves the cell, and the hole's periodic images are removed by this study's own solution of Komsa and Pasquarello's model, with the layers' calculated optical permittivities. That leaves a lone hole at its nearest interface, with the thick layer on each side going on for ever, and with any layer of under 8.5 Å between them as it is. No layer has free carriers. The PAW files are H, Hf_sv_GW, In_d, O and P_GW. VASP's warning from BRMIX comes once, as a charged cell's run starts from neutral atoms' densities, and is harmless there. Where mixing didn't settle, a run went on by direct minimisation, and any error from FEXCP is that first try's.", "known_errors": "Against measurements, this study's HSE06 values (r²SCAN's at metals) were off on average by 0.32 eV (28.4%) in 55 shifts of atoms at interfaces or defects (with the right sign in 50 of the 51 of 0.3 eV or more), 0.33 eV (12.1%) in 16 shifts between layers (with the right sign in 16 of the 16 of 0.3 eV or more) and 0.42 eV (42% of a typical shift of 1 eV) in 38 lines counted from another element's or from a metal's Fermi level. Our marks are 25% with nine right signs in ten for each of the first two groups, and 0.5 eV for the third. By those, the first misses. Without GeO₂'s values, whose miss led us to change Ge's PAW file, the first group was 0.29 eV (26.6%) off, and the first misses. 49 more measured values have no calculated one. A measured peak's assignment to a bonding is itself often inferred, and some were measured on another shell, as Ga's and Ge's 3d. Of the shifts in the first two groups, O's 12 were 0.50 eV (32.1%) off. As a test of the frozen core, HSE06's shifts between gas molecules were set against all-electron ΔSCF in PySCF: O 1s was, on average over 15 shifts, 0.02 eV (1%) off. In r²SCAN, a cell of twice the area moved six shifts in three clean stacks by up to 0.04 eV (4% of a shift of 1 eV), and a 4 × 4 mesh of k-points by up to 0.01. A shift between two layers includes this model's interface dipole. Its error can only be judged from the band offsets, which have the functional's own error too. In our DFT code's HSE06 its barrier for holes from InP into amorphous HfO₂, as a mean over its interfaces, is 0.15 eV (8%) under one laboratory's measurement.", "conventions": "A shift is positive where the binding energy is higher, and counts from a layer's mean line in the clean stack: O 1s from that of the amorphous HfO₂. A mean line is that of the layer's regular inner atoms, with their mean initial state and the mean screening of up to three of them. A shift's initial-state part is that of the core's Kohn–Sham level in the ground state, and its final-state part is the rest, which comes from how the hole is screened. Each binding energy is calculated as a difference from the same line in a gas, and put on an absolute scale by the measured O 1s at 539.9 eV in H₂O (as given in Huang, J. Chem. Theory Comput., 20, 7990, 2024). A shift uses no measured value. The valence edge of InP is its bulk's, at the layer's middle in the clean stack, in each functional's own bands, and a crystal's includes spin–orbit coupling. Its distance from this cell's last filled level is our DFT code's, with r²SCAN's for PBEsol. A measurement from the Fermi level is higher by that level's height over the edge. An IAO charge is an atom's charge in our DFT code's intrinsic atomic orbitals, in HSE06, without the hole. Atoms keep their numbers in the clean stack. A depth counts from the plane that divides two layers, which an interface's own atoms can lie on either side of. Interface 1 is the upper cation-terminated (001) face of InP under HfO₂. Interface 2 is the lower cation-terminated (001) face of InP under HfO₂.", "mean_lines": [{"line": "O 1s", "layer": "amorphous HfO₂", "inner_atoms": 43, "of_which_a_hole_counts_in_the_mean": 3, "shift_eV": "the zero", "O 1s binding energy from the valence edge of InP, eV": {"HSE06": 529.05, "r²SCAN": 529.33, "PBEsol": 529.64}, "standard_deviation_of_their_initial_state_shifts_in_PBEsol_eV": 0.31, "slope_of_the_layer's_initial_state_shifts_along_z_in_PBEsol_eV_per_nm": -0.16, "part of the line that is screening by the other layers, in the continuum model, eV": -0.06}], "atoms_with_a_hole": [{"atom": "O91", "place": "0.4 Å into the InP from interface 1", "bonds_angstrom": {"Hf216": 1.98, "In81": 2.1, "In88": 2.207}, "bond_angles_degrees": [101, 101, 154], "iao_charge": -0.82, "O 1s shift, eV": {"HSE06": -0.46, "r²SCAN": -0.44, "PBEsol": -0.43}, "parts_of_PBEsol's_shift_eV": {"initial_state": -0.04, "final_state": -0.39}}, {"atom": "O177", "place": "4.0 Å into the amorphous HfO₂ from interface 1", "bonds_angstrom": {"Hf210": 2.077, "Hf212": 2.087, "Hf220": 2.152, "Hf149": 2.24}, "iao_charge": -0.74, "O 1s shift, eV": {"HSE06": 0.4, "r²SCAN": 0.36, "PBEsol": 0.37}, "parts_of_PBEsol's_shift_eV": {"initial_state": 0.27, "final_state": 0.1}}, {"atom": "O194", "place": "5.5 Å into the amorphous HfO₂ from interface 2", "bonds_angstrom": {"Hf113": 2.1, "Hf212": 2.152, "Hf174": 2.205}, "bond_angles_degrees": [95, 125, 137], "iao_charge": -0.83, "O 1s shift, eV": {"HSE06": -0.28, "r²SCAN": -0.25, "PBEsol": -0.26}, "parts_of_PBEsol's_shift_eV": {"initial_state": -0.2, "final_state": -0.06}}, {"atom": "O129", "place": "5.2 Å into the amorphous HfO₂ from interface 2", "bonds_angstrom": {"Hf192": 2.1, "Hf130": 2.103, "Hf168": 2.121}, "bond_angles_degrees": [113, 119, 127], "iao_charge": -0.79, "O 1s shift, eV": {"HSE06": 0.45, "r²SCAN": 0.46, "PBEsol": 0.41}, "parts_of_PBEsol's_shift_eV": {"initial_state": 0.41, "final_state": 0.0}}, {"atom": "O147", "place": "5.0 Å into the amorphous HfO₂ from interface 2", "bonds_angstrom": {"Hf148": 2.036, "Hf133": 2.082, "Hf219": 2.094}, "bond_angles_degrees": [106, 108, 144], "iao_charge": -0.74, "O 1s shift, eV": {"HSE06": -0.07, "r²SCAN": -0.05, "PBEsol": -0.04}, "parts_of_PBEsol's_shift_eV": {"initial_state": -0.1, "final_state": 0.06}}, {"atom": "O155", "place": "4.6 Å into the amorphous HfO₂ from interface 2", "bonds_angstrom": {"Hf192": 1.9, "Hf185": 2.021}, "bond_angles_degrees": [120], "iao_charge": -0.73, "O 1s shift, eV": {"HSE06": -0.92, "r²SCAN": -0.87, "PBEsol": -0.86}, "parts_of_PBEsol's_shift_eV": {"initial_state": -0.76, "final_state": -0.1}}, {"atom": "O154", "place": "2.3 Å into the amorphous HfO₂ from interface 2", "bonds_angstrom": {"Hf130": 2.132, "Hf185": 2.145, "Hf204": 2.199, "In4": 2.265}, "iao_charge": -0.79, "O 1s shift, eV": {"HSE06": -0.31, "r²SCAN": -0.31, "PBEsol": -0.28}, "parts_of_PBEsol's_shift_eV": {"initial_state": -0.18, "final_state": -0.1}}, {"atom": "O165", "place": "2.2 Å into the amorphous HfO₂ from interface 2", "bonds_angstrom": {"Hf185": 2.034, "Hf189": 2.136, "Hf142": 2.294}, "bond_angles_degrees": [99, 107, 125], "iao_charge": -0.81, "O 1s shift, eV": {"HSE06": -0.18, "r²SCAN": -0.16, "PBEsol": -0.17}, "parts_of_PBEsol's_shift_eV": {"initial_state": -0.06, "final_state": -0.11}}, {"atom": "O106", "place": "1.7 Å into the amorphous HfO₂ from interface 2", "bonds_angstrom": {"Hf184": 2.17, "Hf169": 2.184, "Hf205": 2.222, "Hf219": 2.276}, "iao_charge": -0.81, "O 1s shift, eV": {"HSE06": -0.04, "r²SCAN": -0.06, "PBEsol": -0.07}, "parts_of_PBEsol's_shift_eV": {"initial_state": 0.01, "final_state": -0.08}}, {"atom": "O134", "place": "1.6 Å into the amorphous HfO₂ from interface 2", "bonds_angstrom": {"Hf203": 2.018, "In5": 2.168, "Hf197": 2.266}, "bond_angles_degrees": [103, 127, 128], "iao_charge": -0.81, "O 1s shift, eV": {"HSE06": -0.19, "r²SCAN": -0.17, "PBEsol": -0.19}, "parts_of_PBEsol's_shift_eV": {"initial_state": 0.17, "final_state": -0.36}}, {"atom": "O111", "place": "1.5 Å into the amorphous HfO₂ from interface 2", "bonds_angstrom": {"Hf144": 2.107, "In7": 2.136, "Hf169": 2.221, "Hf204": 2.376}, "iao_charge": -0.79, "O 1s shift, eV": {"HSE06": 0.12, "r²SCAN": 0.11, "PBEsol": 0.11}, "parts_of_PBEsol's_shift_eV": {"initial_state": 0.35, "final_state": -0.24}}, {"atom": "O103", "place": "0.3 Å into the amorphous HfO₂ from interface 2", "bonds_angstrom": {"Hf218": 2.018, "In5": 2.079, "In6": 2.193}, "bond_angles_degrees": [98, 131, 131], "iao_charge": -0.8, "O 1s shift, eV": {"HSE06": 0.04, "r²SCAN": 0.05, "PBEsol": 0.01}, "parts_of_PBEsol's_shift_eV": {"initial_state": 0.44, "final_state": -0.43}}], "agreement_of_the_functionals_on_those_shifts": {"margin": 0.1, "all methods": {"on_each_atom's_sign": {"agree": 9, "disagree": 0, "too_close_to_tell": 3}, "on_each_pair's_order": {"agree": 55, "disagree": 0, "too_close_to_tell": 11}}, "r²SCAN against HSE06": {"on_each_atom's_sign": {"agree": 9, "disagree": 0, "too_close_to_tell": 3}, "on_each_pair's_order": {"agree": 56, "disagree": 0, "too_close_to_tell": 10}, "mean_difference": 0.00917, "mean_absolute_difference_as_percent_of_the_mean_size": 7.2, "mean_absolute_difference_in_changes_between_atoms_as_percent_of_their_mean_size": 6.4}, "PBEsol against HSE06": {"on_each_atom's_sign": {"agree": 9, "disagree": 0, "too_close_to_tell": 3}, "on_each_pair's_order": {"agree": 55, "disagree": 0, "too_close_to_tell": 11}, "mean_difference": 0.00333, "mean_absolute_difference_as_percent_of_the_mean_size": 9.2, "mean_absolute_difference_in_changes_between_atoms_as_percent_of_their_mean_size": 8.8}}, "PBEsol's initial-state shifts of all the O atoms, with no hole": [{"layer": "amorphous HfO₂", "bonded_to": "two Hf", "atoms": 3, "mean_eV": -0.5, "range_eV": [-0.76, -0.14]}, {"layer": "amorphous HfO₂", "bonded_to": "three Hf", "atoms": 43, "mean_eV": -0.07, "range_eV": [-0.46, 0.41]}, {"layer": "amorphous HfO₂", "bonded_to": "four Hf", "atoms": 19, "mean_eV": 0.25, "range_eV": [-0.46, 0.68]}, {"layer": "amorphous HfO₂", "bonded_to": "three Hf and one In", "atoms": 6, "mean_eV": 0.22, "range_eV": [-0.18, 0.44]}, {"layer": "amorphous HfO₂", "bonded_to": "two Hf and one In", "atoms": 9, "mean_eV": 0.13, "range_eV": [-0.14, 0.35]}, {"layer": "amorphous HfO₂", "bonded_to": "two Hf and two In", "atoms": 1, "mean_eV": 0.74}, {"layer": "amorphous HfO₂", "bonded_to": "two In and one Hf", "atoms": 10, "mean_eV": 0.34, "range_eV": [-0.04, 0.78]}], "median minutes for one hole on 32 CPUs, with each functional starting from the last one's orbitals": {"PBEsol": 11.2, "r²SCAN": 9.6, "HSE06": 51.6}, "run_times": ["single points of the ground state in VASP, in PBEsol, then r²SCAN, then HSE06 (221 atoms): 6,482 s on 32 vCPUs (Intel Xeon).", "single points with a core hole in VASP, in PBEsol, then r²SCAN, then HSE06, 12 runs (221 atoms): 2,572 to 5,550 s each on 32 vCPUs (AMD EPYC, Intel Xeon)."]}